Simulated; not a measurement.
{"material": "amorphous Mg₀.₅Si₀.₅O₁.₂₉N₀.₁₄ on monolayer WS₂", "family": "amorphous insulators on monolayer channels", "design": {"channel": "WS2", "host": "Si", "guest": "Mg", "share": 0.5, "nitrogen": 0.1}, "what": "one cell of amorphous Mg₀.₅Si₀.₅O₁.₂₉N₀.₁₄", "formula": "Mg26N8O66Si26", "method": "Quenched from the melt with the learned potential PET-MAD, which also gave the vibrations, and relaxed with its cell in r²SCAN (our DFT code). The gap with vibrations is from one snapshot, so its difference from the gap at rest is noisy. A gap is at Γ. It passes over one filled level for every 20 anions, and up to as many empty ones that are spread over fewer than ten atoms. The optical permittivity is from r²SCAN in VASP.", "check_against_measurements": {"summary": "This method failed its check, against 20 barriers for holes by photoemission on MoS₂ and WS₂ of one or more layers. A change of insulator was 1.31 eV off (root mean square), where 0.5 was allowed and predicting no change gives 1.28. The values were 1.0 eV off, and the worst, one each of TiO₂ and ZnO, 2.5 eV. Three changes of channel on silica were 0.95 eV off, against 0.57. Six conduction edges by internal photoemission were from 0.4 eV too low to 1.4 eV too high. These figures are from before hydrogen was tethered to the anions in the melt. The channel's gap, which the barrier for electrons subtracts, is unchecked, as are the density, the permittivity and the bonds.", "properties": {}}, "caveats": ["By our own rule, a cell is partly crystallised if its cations' strongest Bragg peak is over half a perfect crystal's. Glassy ones have 0.15 to 0.4 of it, and some lie between.", "The hybrid's gaps of these glasses can miss those of real films by about 2 eV either way. Silica's is 9.9 eV against a measured 8.9 (Afanas'ev and Stesmans, 2000)."], "quench_ps": 14.7, "partly_crystallised": false, "density_g_cm3": 2.504, "optical_permittivity_zz": 2.484, "gap_ev": {"r2scan": 3.799, "hse06": 4.755, "dielectric_dependent_pbe0": 6.824, "dielectric_dependent_pbe0_with_vibrations": 6.694}, "cations": {"Mg": {"anions_around": 4.346, "median_bond_angstrom": 2.033}, "Si": {"anions_around": 4.0, "median_bond_angstrom": 1.634}}, "largest_force_left_ev_angstrom": 0.061, "structure_from_learned_potential": {"lattice_angstrom": [[11.882, 0.0, 0.0], [0.0, 11.882, 0.0], [0.0, 0.0, 11.882]], "sites_fractional": [["Mg", 0.3631, 0.0043, 0.3379], ["O", 0.8627, 0.2759, 0.2582], ["O", 0.0327, 0.1415, 0.3721], ["O", 0.6255, 0.1293, 0.8476], ["O", 0.892, 0.1709, 0.7766], ["Mg", 0.1228, 0.8884, 0.4256], ["O", 0.393, 0.406, 0.6095], ["Si", 0.4781, 0.634, 0.4225], ["O", 0.3381, 0.3806, 0.2323], ["Mg", 0.9742, 0.122, 0.9303], ["Si", 0.4954, 0.655, 0.1575], ["O", 0.1898, 0.507, 0.3213], ["O", 0.4294, 0.0162, 0.4932], ["Mg", 0.269, 0.1776, 0.7604], ["O", 0.0279, 0.0941, 0.6009], ["Mg", 0.7616, 0.2591, 0.8141], ["Mg", 0.0029, 0.2056, 0.2199], ["N", 0.8539, 0.6023, 0.7154], ["Mg", 0.5634, 0.3238, 0.5809], ["Mg", 0.7644, 0.22, 0.3845], ["Mg", 0.7574, 0.2065, 0.1482], ["Mg", 0.3873, 0.3893, 0.784], ["N", 0.6615, 0.6603, 0.8531], ["Si", 0.8549, 0.8077, 0.1984], ["Si", 0.626, 0.0535, 0.9633], ["O", 0.1008, 0.1318, 0.7965], ["O", 0.2672, 0.7023, 0.7126], ["Mg", 0.5383, 0.7773, 0.8018], ["Si", 0.4197, 0.2921, 0.2914], ["O", 0.2816, 0.0266, 0.6786], ["Mg", 0.6752, 0.687, 0.0202], ["O", 0.5519, 0.1673, 0.6441], ["O", 0.7503, 0.5344, 0.5226], ["O", 0.8867, 0.7014, 0.4751], ["O", 0.932, 0.4459, 0.0725], ["O", 0.0534, 0.6763, 0.6849], ["O", 0.345, 0.884, 0.0958], ["Si", 0.5437, 0.2175, 0.7717], ["Mg", 0.0906, 0.7854, 0.9335], ["O", 0.9486, 0.9071, 0.1935], ["Si", 0.151, 0.772, 0.6885], ["O", 0.3505, 0.6204, 0.4675], ["O", 0.5394, 0.7774, 0.102], ["Si", 0.984, 0.6049, 0.7781], ["Si", 0.6207, 0.8167, 0.5664], ["N", 0.961, 0.941, 0.9643], ["O", 0.0883, 0.7213, 0.3839], ["O", 0.685, 0.1172, 0.2828], ["O", 0.7257, 0.3636, 0.084], ["O", 0.5197, 0.9672, 0.9867], ["O", 0.3768, 0.1616, 0.2755], ["O", 0.3705, 0.5475, 0.7944], ["Mg", 0.1854, 0.1937, 0.3631], ["Si", 0.0065, 0.1822, 0.7068], ["O", 0.8078, 0.7908, 0.0631], ["O", 0.3938, 0.5987, 0.0893], ["O", 0.9116, 0.6919, 0.2471], ["O", 0.3278, 0.1999, 0.5907], ["O", 0.1324, 0.8781, 0.0844], ["N", 0.6064, 0.3456, 0.7588], ["Si", 0.2052, 0.4191, 0.2178], ["O", 0.7324, 0.9691, 0.9525], ["Si", 0.2372, 0.8416, 0.1658], ["Mg", 0.1263, 0.9854, 0.6942], ["Si", 0.8394, 0.3664, 0.0102], ["O", 0.0338, 0.3091, 0.6625], ["Si", 0.0204, 0.9627, 0.091], ["Si", 0.1223, 0.4045, 0.7108], ["N", 0.7286, 0.7424, 0.6302], ["Mg", 0.8871, 0.4391, 0.244], ["O", 0.241, 0.8895, 0.2923], ["O", 0.2161, 0.3233, 0.4601], ["O", 0.4629, 0.6752, 0.2892], ["O", 0.2319, 0.7042, 0.1752], ["N", 0.2154, 0.6576, 0.9445], ["O", 0.8276, 0.8146, 0.8315], ["O", 0.872, 0.2307, 0.0065], ["Si", 0.6831, 0.4683, 0.4235], ["O", 0.2291, 0.0518, 0.4485], ["Mg", 0.5671, 0.0207, 0.5825], ["Mg", 0.8242, 0.8685, 0.4503], ["Mg", 0.628, 0.4327, 0.1849], ["Si", 0.9712, 0.6548, 0.3688], ["O", 0.8417, 0.133, 0.4931], ["O", 0.6066, 0.5842, 0.1298], ["O", 0.5426, 0.7237, 0.4994], ["Mg", 0.6515, 0.9629, 0.3224], ["Si", 0.8131, 0.6395, 0.578], ["O", 0.0441, 0.0941, 0.103], ["Mg", 0.237, 0.6568, 0.3437], ["O", 0.8096, 0.404, 0.8822], ["O", 0.4088, 0.7554, 0.8805], ["Mg", 0.1094, 0.4487, 0.4498], ["O", 0.0484, 0.4818, 0.8016], ["O", 0.5053, 0.9672, 0.2195], ["O", 0.1596, 0.485, 0.6075], ["Mg", 0.6822, 0.4875, 0.8181], ["Si", 0.3345, 0.3183, 0.5226], ["O", 0.6764, 0.3396, 0.4651], ["Mg", 0.0583, 0.5167, 0.9841], ["O", 0.9669, 0.9463, 0.4495], ["N", 0.6668, 0.9206, 0.4851], ["Si", 0.8363, 0.8812, 0.9498], ["O", 0.9831, 0.6536, 0.9049], ["O", 0.1249, 0.8552, 0.7928], ["Si", 0.4784, 0.9021, 0.1003], ["O", 0.4168, 0.2264, 0.8207], ["Si", 0.9622, 0.0819, 0.4723], ["O", 0.1311, 0.3055, 0.2405], ["Si", 0.2566, 0.6057, 0.0697], ["O", 0.1529, 0.8522, 0.5814], ["Mg", 0.5436, 0.1364, 0.2032], ["O", 0.5526, 0.8726, 0.6725], ["O", 0.5534, 0.5195, 0.4203], ["Si", 0.7637, 0.7095, 0.7691], ["Mg", 0.3126, 0.5608, 0.6241], ["O", 0.9712, 0.5191, 0.3748], ["O", 0.631, 0.1374, 0.0655], ["O", 0.7608, 0.846, 0.2845], ["Si", 0.3185, 0.6652, 0.8439], ["O", 0.2243, 0.3417, 0.7727], ["N", 0.1861, 0.487, 0.0946], ["O", 0.4351, 0.3081, 0.4287], ["O", 0.5397, 0.3035, 0.2313], ["O", 0.7362, 0.4808, 0.3013], ["Si", 0.3176, 0.0645, 0.5539]]}, "structure_after_r2scan": {"lattice_angstrom": [[12.279, -0.005, -0.059], [-0.005, 11.91, 0.084], [-0.059, 0.084, 11.472]], "sites_fractional": [["Mg", 0.3585, 0.0061, 0.3399], ["O", 0.856, 0.2783, 0.2666], ["O", 0.0219, 0.1356, 0.3669], ["O", 0.6237, 0.1245, 0.8367], ["O", 0.897, 0.1757, 0.7782], ["Mg", 0.1113, 0.8868, 0.4162], ["O", 0.386, 0.4064, 0.6084], ["Si", 0.4818, 0.6331, 0.4248], ["O", 0.3205, 0.3611, 0.2208], ["Mg", 0.9751, 0.1234, 0.936], ["Si", 0.4932, 0.6469, 0.1475], ["O", 0.1973, 0.5044, 0.3276], ["O", 0.4209, 0.0103, 0.5012], ["Mg", 0.2709, 0.179, 0.7701], ["O", 0.0302, 0.0984, 0.6017], ["Mg", 0.7624, 0.2619, 0.7846], ["Mg", 0.9904, 0.2117, 0.21], ["N", 0.8607, 0.6079, 0.7178], ["Mg", 0.5511, 0.3314, 0.5707], ["Mg", 0.7615, 0.218, 0.3934], ["Mg", 0.7552, 0.2052, 0.1513], ["Mg", 0.381, 0.3911, 0.7881], ["N", 0.6683, 0.6561, 0.8558], ["Si", 0.8623, 0.8095, 0.2016], ["Si", 0.6303, 0.0511, 0.9578], ["O", 0.1004, 0.1353, 0.8039], ["O", 0.2655, 0.7068, 0.7059], ["Mg", 0.5426, 0.7677, 0.808], ["Si", 0.4136, 0.2862, 0.2801], ["O", 0.2765, 0.0292, 0.6873], ["Mg", 0.6817, 0.6868, 0.0271], ["O", 0.5452, 0.1722, 0.6352], ["O", 0.7589, 0.5295, 0.5232], ["O", 0.8906, 0.6998, 0.4749], ["O", 0.9236, 0.4488, 0.0748], ["O", 0.0569, 0.6789, 0.6823], ["O", 0.3519, 0.886, 0.0948], ["Si", 0.5431, 0.2206, 0.7678], ["Mg", 0.0926, 0.7847, 0.9352], ["O", 0.964, 0.8975, 0.199], ["Si", 0.1514, 0.775, 0.6844], ["O", 0.357, 0.6223, 0.4669], ["O", 0.5372, 0.7709, 0.0946], ["Si", 0.988, 0.6091, 0.7787], ["Si", 0.6225, 0.8172, 0.5666], ["N", 0.9615, 0.9408, 0.965], ["O", 0.0872, 0.7176, 0.3814], ["O", 0.6827, 0.121, 0.2862], ["O", 0.7258, 0.359, 0.0771], ["O", 0.5294, 0.9614, 0.9794], ["O", 0.391, 0.1523, 0.2651], ["O", 0.3663, 0.5501, 0.7934], ["Mg", 0.1651, 0.196, 0.3689], ["Si", 0.0101, 0.1861, 0.7099], ["O", 0.8103, 0.795, 0.0652], ["O", 0.3886, 0.592, 0.0866], ["O", 0.9105, 0.6881, 0.2453], ["O", 0.3298, 0.2, 0.5956], ["O", 0.1405, 0.8819, 0.0799], ["N", 0.6086, 0.3459, 0.7539], ["Si", 0.1983, 0.418, 0.219], ["O", 0.7401, 0.9757, 0.9515], ["Si", 0.2443, 0.8438, 0.1626], ["Mg", 0.1262, 0.989, 0.6951], ["Si", 0.8409, 0.3617, 0.0098], ["O", 0.0376, 0.3131, 0.6639], ["Si", 0.0277, 0.9601, 0.092], ["Si", 0.124, 0.4072, 0.7157], ["N", 0.7305, 0.7393, 0.6248], ["Mg", 0.8802, 0.4398, 0.2503], ["O", 0.2412, 0.892, 0.2927], ["O", 0.2104, 0.3196, 0.4654], ["O", 0.4726, 0.6657, 0.2851], ["O", 0.2394, 0.7068, 0.1772], ["N", 0.2183, 0.6665, 0.9413], ["O", 0.8254, 0.817, 0.8295], ["O", 0.8858, 0.2309, 0.0269], ["Si", 0.6827, 0.4691, 0.4262], ["O", 0.2299, 0.0626, 0.4472], ["Mg", 0.5605, 0.019, 0.5855], ["Mg", 0.8204, 0.8711, 0.4626], ["Mg", 0.628, 0.4275, 0.178], ["Si", 0.9729, 0.6525, 0.3695], ["O", 0.8427, 0.1321, 0.5035], ["O", 0.5989, 0.5753, 0.1157], ["O", 0.5438, 0.7277, 0.4968], ["Mg", 0.656, 0.9631, 0.3191], ["Si", 0.8158, 0.638, 0.5769], ["O", 0.0491, 0.0909, 0.1064], ["Mg", 0.2358, 0.6564, 0.349], ["O", 0.8139, 0.3929, 0.8744], ["O", 0.4106, 0.755, 0.8772], ["Mg", 0.1075, 0.4452, 0.4507], ["O", 0.0496, 0.4849, 0.8053], ["O", 0.5159, 0.9619, 0.2159], ["O", 0.161, 0.488, 0.609], ["Mg", 0.6817, 0.4815, 0.8272], ["Si", 0.3294, 0.3168, 0.5215], ["O", 0.6735, 0.3393, 0.4649], ["Mg", 0.049, 0.5173, 0.9916], ["O", 0.9614, 0.9443, 0.4581], ["N", 0.6655, 0.9255, 0.4874], ["Si", 0.8388, 0.8853, 0.9491], ["O", 0.9872, 0.657, 0.9098], ["O", 0.1245, 0.8562, 0.7917], ["Si", 0.4831, 0.8981, 0.0964], ["O", 0.4212, 0.2307, 0.8224], ["Si", 0.9573, 0.08, 0.4753], ["O", 0.1143, 0.3136, 0.2452], ["Si", 0.2551, 0.6075, 0.0684], ["O", 0.1538, 0.8578, 0.5746], ["Mg", 0.5454, 0.1365, 0.2011], ["O", 0.5592, 0.8675, 0.679], ["O", 0.5565, 0.5185, 0.4374], ["Si", 0.7667, 0.7083, 0.7698], ["Mg", 0.3106, 0.5614, 0.6224], ["O", 0.9741, 0.5171, 0.3764], ["O", 0.6339, 0.1359, 0.0617], ["O", 0.7729, 0.8536, 0.2878], ["Si", 0.3183, 0.67, 0.8404], ["O", 0.2229, 0.3429, 0.7807], ["N", 0.1797, 0.4934, 0.0954], ["O", 0.4242, 0.309, 0.4219], ["O", 0.5295, 0.3085, 0.2208], ["O", 0.7298, 0.4861, 0.298], ["Si", 0.3146, 0.0661, 0.5585]]}, "run_times": ["r²SCAN and HSE06 on the channel in our DFT code, 2 runs (3 to 12 atoms): 22 to 28 s each on 16 vCPUs (AMD EPYC, Intel Xeon).", "melt, quench and vibrations of the glass with PET-MAD, 6 runs (126 atoms): 2,773 to 2,915 s each on 4 vCPUs (AMD EPYC).", "r²SCAN relaxation of the glass in our DFT code, 6 runs (126 atoms): 111 to 414 s each on 16 vCPUs (AMD EPYC).", "levels of the glass in our DFT code, once with HSE06 and twice with dielectric-dependent PBE0, 6 runs (126 atoms): 285 to 457 s each on 16 vCPUs (AMD EPYC).", "melt and quench of the film with PET-MAD, 16 runs (148 atoms): 2,473 to 2,885 s each on 4 vCPUs (AMD EPYC).", "relaxation of the sheet on the film with PET-MAD and D3, 16 runs (184 atoms): 605 to 832 s each on 4 vCPUs (AMD EPYC).", "r²SCAN+rVV10 relaxation of the stack in our DFT code, 16 runs (184 atoms): 73 to 186 s each on 16 vCPUs (AMD EPYC, Intel Xeon)."]}